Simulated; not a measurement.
{"formula": "La2Rh6P", "space_group": "Fm-3m", "property": "relaxed structure and formation energy", "method": {"name": "r²SCAN", "program": "dft", "known_error": "On alloys and other crystals with few anions or none in our tests, it missed measured formation enthalpies by 0.05 eV per atom and volumes by 1.5% on average. Its competing phases and elements may have used any of our builds. Put on one zero, their energies agreed within 0.13 meV per atom in nine of ten, but about one magnetic run in fifty ended in another state."}, "notes": ["A learned potential took the relaxation's first steps, and DFT finished it. No distortion of lower symmetry was looked for, except any that an order of spins or orbitals brings, so the crystal may be unstable against one.", "The hull is built from a list of measured and predicted phases of these elements, in the same method. Most of those were relaxed by a learned potential and then loosely by DFT, which in a few left the potential's cell as it was.", "In our tests the cohesive energies of 22 transition metals missed by 0.4 eV per atom on average, and a compound carries its elements' errors in proportion.", "The states at the Fermi level are averaged over about 0.1 eV.", "The formation energy is relative to double hcp La, fcc Rh and black P (measured enthalpies usually start from red P or else from white P, which lies higher).", "Our list of phases has no other structure of this formula, so none was compared."], "caution": "Some of these results are doubtful; see the notes after them.", "structure": {"cell": {"a": 8.53}, "sites": [["La", "8c", 0.25, 0.25, 0.25], ["Rh", "24e", 0.2662, 0, 0], ["P", "4a", 0, 0, 0]], "relaxed_in": "r²SCAN", "before_relaxation": {"source": "a calculated one from the Alexandria database", "space_group": "Fm-3m", "cell": {"a": 8.585}, "sites": [["La", "8c", 0.25, 0.25, 0.25], ["Rh", "24e", 0.2655, 0, 0], ["P", "4a", 0, 0, 0]]}}, "values": {"formation_energy_eV_per_atom": -0.793, "energy_above_hull_meV_per_atom": 0, "cohesive_energy_eV_per_atom": 5.67, "band_gap_eV": 0.0, "states_at_fermi_level_per_eV_per_atom": 0.92, "unenhanced_sommerfeld_coefficient_mJ_per_K2_per_mol_of_atoms": 2.16, "density_g_per_cm3": 9.91, "volume_Å3_per_atom": 17.24, "magnetic_order": "ferromagnetic", "kind_of_order_is_decided_in_this_method": false, "net_moment_μB_per_formula_unit": 0.8, "dimensions_of_bonding": 3, "is_polar": false, "nearest_neighbours_Å": {"Rh–P": 2.27, "La–Rh": 3.02}, "neighbours": {"La": "12 Rh at 3.02 Å [cuboctahedron]", "Rh": "1 P at 2.27 Å, 4 Rh at 2.82 Å and 4 La at 3.02 Å", "P": "6 Rh at 2.27 Å [PRh₆ octahedron]"}, "lowest_mixture_of_other_formulas": [{"formula": "LaRh3P", "space_group": "I4mm", "share_of_atoms": 0.556, "formation_energy_eV_per_atom": -0.977, "structure_is_from": "Alexandria"}, {"formula": "LaRh3", "space_group": "P6_3/mmc", "share_of_atoms": 0.444, "formation_energy_eV_per_atom": -0.553, "structure_is_from": "the Materials Project"}], "energy_above_that_mixture_meV_per_atom": -4}, "notes_on_the_results": {"notes": ["The relaxed crystal is itself among the listed phases, one from Alexandria.", "The magnetic order is undecided, since the lowest states are too close to rank with confidence. DFT often gives a metal weak moments that the real one lacks, so this one's may not be real."]}, "run_times": {"relaxation_and_ground_state": ["The learned potential PET-MAD, first guess at the structure, which DFT may not use (9 atoms): 17 s on 4 vCPUs (AMD EPYC).", "r²SCAN single point, 12 runs: from 5 s (9 atoms, 6×6×6 k-mesh, light settings) to 35 s (18 atoms, 108 k-points, spin-polarised, light settings) on 4 vCPUs, summing to 3.4 min.", "r²SCAN relaxation (9 atoms, 6×6×6 k-mesh, 5 steps): 12 s on 4 vCPUs (AMD EPYC).", "r²SCAN single point with band energies (9 atoms, 8×8×8 k-mesh, bands at 68 k-points, spin-polarised): 36 s on 4 vCPUs (AMD EPYC).", "Together these used 18 vCPU-minutes."]}}